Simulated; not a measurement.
{"formula": "BaPd5Sn3", "space_group": "Cmcm", "property": "plasma frequency and Fermi velocity", "method": {"name": "r²SCAN", "program": "The DFT code and BoltzTraP2 26.3.1", "known_error": "In our tests on 28 metals, its plasma frequencies missed the measured ones by 13% in the median and were mostly too high, most of all in the magnets Fe and FeSn, at 1.7 and 2.6 times the measured."}, "notes": ["BoltzTraP2 interpolated the bands from 648 irreducible k-points. The sums over the Fermi surface are at 300 K, without spin–orbit coupling. The plasma frequency is Drude's, unscreened. All electrons are taken to have one mean free path λ, which isn't calculated. Correlations that make electrons heavier are left out."], "values": {"plasma_frequency_eV": 3.13, "rms_fermi_velocity_1e5_m_per_s": 4.57, "resistivity_times_mean_free_path_1e-16_ohm_m2": 24.5, "lowest_plasma_frequency_eV": 2.7, "highest_plasma_frequency_eV": 3.73, "resistivity_times_mean_free_path_along_best_axis_1e-16_ohm_m2": 18.4, "resistivity_times_mean_free_path_along_worst_axis_1e-16_ohm_m2": 30.9}, "structure": {"cell": {"a": 4.184, "b": 13.773, "c": 13.538}, "sites": [["Ba", "4c", 0, 0.1647, 0.25], ["Pd", "4a", 0, 0, 0], ["Pd", "8f", 0, 0.1924, 0.5702], ["Pd", "8f", 0, 0.4552, 0.1443], ["Sn", "4c", 0, 0.8937, 0.25], ["Sn", "8f", 0, 0.3778, 0.5372]], "relaxed_in": "r²SCAN", "starting_structure": "a calculated one from the Alexandria database"}, "ground_state": {"method": "r²SCAN", "program": "dft", "energy_above_hull_meV_per_atom": 1, "magnetic_order": "none"}, "notes_on_the_results": {"notes": ["The plasma frequency is 3.73 eV along a, 2.86 along c and 2.70 along b, with a root mean square of 3.13. On their own k-mesh, these sums have 0.39 states per eV and atom at the Fermi level.", "The resistivity times λ is 18.4 × 10⁻¹⁶ Ω m² along a, 28.1 along c and 30.9 along b, with a harmonic mean of 24.5."]}, "run_times": {"this_property": ["r²SCAN single point with band energies, 7 runs (18 atoms, 180 k-points): from 20 s (bands at 50 k-points) to 1.8 min (bands at 320 k-points) on 16 vCPUs, summing to 7.8 min.", "BoltzTraP2, band interpolation and Boltzmann transport, 4 runs (18 atoms, 8 bands): from 3 s (50 irreducible k-points) to 4 s (648 irreducible k-points) on 4 vCPUs (AMD EPYC), summing to 13 s.", "Together these used 2.1 vCPU-hours."]}}